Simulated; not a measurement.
{"step": "Si2Cl6* → SiCl2SiCl3* + Cl*", "covered_by": "F*, 18 in the cell, or 13.2 a nm²", "face": "C54-TiSi₂(111)", "about": "Part of a network of reactions for the thermal atomic layer deposition of TiSi2 on itself. The slab was cut from the crystal at rev-vdW-DF2's lattice (a = 4.805, b = 8.267, c = 8.541 Å), and is 6.9 Å thick, with its lowest 42% of atoms held and Si outermost. In rev-vdW-DF2 it had the lowest surface energy of 26 endings of 9 low-index faces that aren't polar, each in its smallest cell, at chemical potentials midway between those of the film's equilibria with its two neighbouring solids. In rev-vdW-DF2's tests of this slab with Cl, CO and an adatom, a finer k-mesh than the energies' moved an energy of adsorption by up to 0.01 eV (1.1%), a wider cell (where the site was the same) by 0.006 eV (0.5%), and more held layers by 0.04 eV (3.5%), where the percentages are of those energies' mean size. The film is taken to be this form of the crystal, though it may grow in another, or be amorphous.", "method": "Plane-wave PAW DFT in our DFT code. rev-vdW-DF2 made the structures and vibrations, from starts that learned potentials proposed, and r²SCAN+rVV10, optB88-vdW and RPBE are single points on those structures. optB88-vdW is close kin to rev-vdW-DF2, so their agreement shows little. RPBE has no dispersion, so it binds large fragments too weakly, to the slab and to each other. A star marks what is adsorbed. Energies are electronic, with no zero-point energy unless they say so. PET-MAD ran with D3 dispersion. The slab is Ti24Si48, with its lowest 30 atoms held, in a cell of 1.36 nm² by 27.5 Å, with a dipole correction. Its k-mesh is 2×2 shifted for structures and 3×3 for energies, which are extrapolated from a Gaussian smearing of 0.2 eV. Each energy had a search for lower electronic states. rev-vdW-DF2's also tested for a magnet, and the other methods have spin only where it found one. In a bond or a structure the slab's atoms are marked (s) and the layer's (l), and z is from the slab's highest atom under the layer alone. Atoms count as bonded within 1.22 times the sum of their covalent radii plus 0.1 Å, and hollows of different stacking aren't told apart. Wavenumbers are with the slab held still, so by the reduced mass the stretch of a bond to one of its atoms is too low, by up to about half where that atom is much the lighter. The layer is held still too, so the stretch of a heavy atom's bond to one of its light atoms can be several times too low. The layer's copies are spectators, and whatever the equation names is added to them. Every structure has that same count, which stay whole on the slab but are arranged anew, and its energy is taken against the layer alone, as its own search arranged it, which needn't be the lowest way. What is added can squeeze the spectators into the rest of a small cell, which can cost more than on a wide face at this coverage. Only a metal atom that is added, bare or in a complex, may bond to spectators, and not if one of its ligands is their like. Any other bond to one counts as another species, and so as another step. Whether such a layer would form, or last at a process's temperature, isn't tested here. Each reactant and product is at its lowest found, in a cell of its own with the whole layer. But Si2Cl6* was sought by landing the free molecule, so a lower form may lie behind a barrier. A path may pass through such a form, and the values still count from the given one.", "the_layer_alone_in_rev-vdW-DF2": {"copies_by_their_bonds": {"F to 1 Si and 1 Ti": 10, "F to 1 Si": 8}, "it_rebuilds_the_face": "It moves atoms of the slab by up to about 1.6 Å."}, "search": "The learned potential PET-MAD began 36 scans and 80 guesses with the bonds half made, tried tops in 96 further arrangements of the spectators, and refined the lowest. DFT tried 3 of its lowest paths, and a lower one may exist. Moves between sites, of the spectators too, are taken to be faster than the step.", "known_errors": ["Against 15 barriers of small molecules on Ru, Rh, Ir and NiAl, derived from measurements (three are those of functionals that match molecular beams, one of them RPBE), the mean absolute error was 0.41 eV (46% of the mean size) in rev-vdW-DF2, 0.50 (55%) in r²SCAN+rVV10, 0.35 (39%) in optB88-vdW and 0.16 (18%) in RPBE. On average rev-vdW-DF2 put the 7 from the gas 0.56 eV (77%) too low, the 5 splittings on the surface 0.29 eV (31%) too low and the 3 recombinations 0.28 eV (22%) too high. In rev-vdW-DF2, 29 differences between them of over 0.2 eV (0.87 on average) were 58% off, and 86% had the right sign. So rev-vdW-DF2 missed our pass mark (0.2 eV and 25%, with differences under 50% off and 85% right in sign). RPBE met it. Trends between faces are barely tested. No measured case had a halogen, a precursor or a large ligand, or was on Mo or a silicide.", "That check is of clean faces. Among spectators only two values were checked, water's binding among O on Ru and CO's barrier to burning among O on Rh (with 0.44 of a layer, against the measured 0.5), and the mean absolute error was 0.18 eV (20% of the mean size) in rev-vdW-DF2, 0.33 (37%) in r²SCAN+rVV10, 0.18 (21%) in optB88-vdW and 0.27 (30%) in RPBE. These are too few for a pass.", "A lower arrangement may exist. A fragment that is no step's reactant has seldom had such a start.", "Of 161 random states and tops on covered faces, a search twice as long from another seed found one lower by over 0.1 eV for 29 (18%), by 1.12 eV at most, and only a higher one for 25. It found one for 1 of the 2 that had none.", "In 14 random cases with no spin in the narrower cells, VASP's r²SCAN+rVV10 gave the saddles' heights over their two ends within 0.008 eV of this program's on average (1.0% of their mean size), and 0.04 eV at worst."], "outcome": "The top is a saddle that was converged on DFT's forces, with a negative curvature along its mode. DFT relaxations from its two sides gave the structures before and after it. Those could stop at 0.05 eV/Å, so either may be a shelf and no true minimum.", "top_above_the_reactants_eV": {"covered": {"rev-vdW-DF2": 1.27, "r²SCAN+rVV10": 1.29, "optB88-vdW": 1.24, "RPBE": 1.55, "range": "0.31 eV, 23% of their mean size (0.05 eV without RPBE)"}, "clean": {"rev-vdW-DF2": 0.41, "r²SCAN+rVV10": 0.56, "optB88-vdW": 0.47, "RPBE": 0.89}}, "top_above_the_free_molecule_eV": {"covered": {"r²SCAN+rVV10": 0.82, "optB88-vdW": 0.58, "RPBE": 1.86, "signs": "agree"}, "clean": {"rev-vdW-DF2": -0.08, "r²SCAN+rVV10": 0.06, "optB88-vdW": -0.18, "RPBE": 1.27}}, "rates": {"about": "By transition-state theory, at kT/h over the highest in free energy of the top and the two sides, with no tunnelling, diffusion or count of equivalent paths. Where two fragments meet, a constant is per site, and is to be multiplied by both coverages. The adsorbate's atoms vibrate harmonically on a rigid slab, with imaginary modes and those under 50 cm⁻¹ raised to that, which understates the entropy of what is loosely bound. They leave out the layer's own vibrations and the entropy of its arrangements. The products apart have no energy here, so no rise to them is counted.", "°C": [200, 300, 400], "forward": {"rev-vdW-DF2_zero_point_change_to_the_top_eV": -0.03, "rev-vdW-DF2_prefactor_over_the_top_at_300_°C_per_s": "1.1e+13", "log10_rate_constant_per_s": {"rev-vdW-DF2": [-0.2, 2.1, 3.8], "r²SCAN+rVV10": [-0.4, 2.0, 3.7], "optB88-vdW": [0.2, 2.4, 4.1], "RPBE": [-3.1, -0.3, 1.7], "range": [3.3, 2.7, 2.4], "range_without_RPBE": [0.6, 0.4, 0.4]}}, "from_the_gas": {"about": "Of an ideal gas that is trapped at every collision, and then either leaves or takes this step, on 15 sites a nm². It assumes a free way to where the path begins, which may be a ready hole in the layer, so the real chance may be orders of magnitude lower.", "collisions_per_site_and_s_at_10_Pa": [4900.0, 4500.0, 4100.0], "log10_chance_per_collision_if_the_way_in_is_free": {"rev-vdW-DF2": [-13.6, -11.8, -10.5], "r²SCAN+rVV10": [-13.2, -11.5, -10.2], "optB88-vdW": [-10.7, -9.4, -8.5], "RPBE": [-24.3, -20.7, -18.1], "range": [13.6, 11.3, 9.6], "range_without_RPBE": [2.9, 2.4, 2.0]}}}, "in_rev-vdW-DF2": {"apart": {"Si2Cl6*": "it lies clear of the slab"}, "along_the_path": {"before": {"eV_against_the_top_on_the_structures_mesh": -1.14, "parting_Si5–Cl7_Å": 2.07, "bonded": "it lies clear of the slab"}, "top": {"eV_against_the_top_on_the_structures_mesh": 0.0, "parting_Si5–Cl7_Å": 3.17, "bonded": "Cl to 1 Si"}, "after": {"eV_against_the_top_on_the_structures_mesh": -0.06, "parting_Si5–Cl7_Å": 3.82, "bonded": "Cl to 1 Si"}}, "at_the_top": {"bonds_to_the_slab_Å": {"Cl7–Si(s)": [2.11]}, "own_bonds_Å": {"Cl1–Si2": 2.04, "Si2–Cl3": 2.04, "Si2–Cl4": 2.05, "Si2–Si5": 2.38, "Si5–Cl6": 2.05, "Si5–Cl8": 2.05}, "bader_charge_e": -0.44, "bader_charges_e": {"Cl1": -0.7, "Si2": 2.2, "Cl3": -0.69, "Cl4": -0.7, "Si5": 1.52, "Cl6": -0.69, "Cl7": -0.7, "Cl8": -0.68}, "work_function_eV": {"the_layer_alone": 6.14, "with_it": 5.63}, "moment_of_the_cell_μB": 0.71, "wavenumbers_cm-1": "24i 4 14 32 37 39 43 59 67 70 105 116 123 165 180 191 206 281 322 451 539 564 573 584", "to_the_nearest_spectators_Å": ["Cl7–F(l) 2.85", "Cl7–F(l) 3.23", "Cl3–F(l) 3.26"], "structure_Å": "Cl1 0.00 0.00 2.74; Si2 -0.04 -1.89 3.53; Cl3 1.32 -3.09 2.61; Cl4 0.36 -1.80 5.54; Si5 -2.24 -2.71 3.19; Cl6 -3.49 -1.82 4.54; Cl7 -3.77 -1.07 0.95; Cl8 -2.38 -4.75 3.32; Si(s) -4.23 -0.24 -0.93; F(l) -4.11 1.39 -0.46; F(l) -1.17 -2.42 -0.40; F(l) 1.20 -1.31 -0.12"}}, "notes": ["The two faces' tops are bound in unlike ways, so their difference includes a change of path.", "In RPBE the reactant lies above the free molecule at this structure, so barriers and rates from that state mean little there."], "doubts": ["Some of these results are doubtful; see the notes after them."], "notes_on_the_results": {"doubts": ["Si2Cl6*, with the layer, moves an atom of the slab by about 2.02 Å, so it doesn't simply lie on the face as that was cut.", "The top, with the layer, moves an atom of the slab by about 2.03 Å, so it doesn't simply lie on the face as that was cut.", "The layer itself may not last. In rev-vdW-DF2 a structure of it in which one of the slab's atoms left its site lay 0.96 eV lower, and was set aside.", "Past the top one product has yet to bond to the surface. DFT didn't follow the rest of the way, so the barrier may be too low."]}, "run_times": ["a search for a fragment's layers with the learned potential PET-MAD (102 atoms): 4,499 s on 16 vCPUs (AMD EPYC).", "anneals by molecular dynamics, and relaxations with a learned potential, and not DFT (90 atoms): 86 s on one shared H100.", "relaxations with a learned potential, and not DFT (90 atoms): 2 s on one shared H100.", "rev-vdW-DF2 relaxation of a slab in our DFT code, 5 runs (90 atoms): 73 to 214 s each on 16 vCPUs (AMD EPYC).", "rev-vdW-DF2 single point on a slab in our DFT code, with a search for lower electronic states, 7 runs (90 to 98 atoms): 58 to 942 s each on 16 vCPUs (AMD EPYC, Intel Xeon).", "a search for a fragment's poses with the learned potential PET-MAD (80 atoms): 564 s on 16 vCPUs (AMD EPYC).", "a search for a step's saddles with the learned potential PET-MAD, 2 runs (80 to 98 atoms): 1,390 to 3,532 s each on 16 vCPUs (AMD EPYC).", "a search for a fragment's poses among spectators with the learned potential PET-MAD (98 atoms): 932 s on 16 vCPUs (AMD EPYC).", "rev-vdW-DF2 search for a saddle and its ends in our DFT code, with the learned potential PET-MAD choosing the steps, 2 runs (98 atoms): 1,410 to 1,684 s each on 16 vCPUs (AMD EPYC, Intel Xeon).", "r²SCAN+rVV10 single point on a slab in our DFT code, with a search for lower electronic states, 4 runs (90 to 98 atoms): 167 to 1,349 s each on 16 vCPUs (AMD EPYC, Intel Xeon).", "optB88-vdW single point on a slab in our DFT code, with a search for lower electronic states, 4 runs (90 to 98 atoms): 50 to 1,141 s each on 16 vCPUs (AMD EPYC, Intel Xeon).", "RPBE single point on a slab in our DFT code, with a search for lower electronic states, 4 runs (90 to 98 atoms): 36 to 306 s each on 16 vCPUs (AMD EPYC, Intel Xeon).", "rev-vdW-DF2 force constants of an adsorbate by finite differences in our DFT code, 4 runs (98 atoms): 344 to 955 s each on 16 vCPUs (AMD EPYC, Intel Xeon)."]}